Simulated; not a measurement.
{"formula": "Mg8RuSn2", "space_group": "Immm", "property": "orbital make-up of the electronic states", "method": {"name": "r²SCAN, with Löwdin's projections of the states", "program": "our DFT code", "known_error": "In our tests on 61 crystals, our DFT code and VASP agreed within 0.05 eV on a centre and 1 point on a share nine times in ten, but another choice of orbitals often changes a share by 10 to 60% of itself, and typically moves a centre by 0.1 eV, or by 0.3 for an early metal's d and 0.7 for a metal's p."}, "notes": ["Our DFT code projects the states on free atoms' orbitals, made orthogonal by Löwdin's method, and our own script averages over energy, so counts and shares are approximate.", "A shell's centre is the mean energy of the middle 80% of its filled states, over all its element's atoms, and its marks are the means around their 10% and 90% points. Its count includes its share of the bonds, so a formally empty shell has one too.", "Energies are from the Fermi level, and states are counted down to −12 eV, or −17 for Sn 5s and Sn 5p. A shell may have gaps between its marks, so its centre is a mean and needn't be a level. Weight in a distant band can pull a mark far out, and the centre too.", "Densities of states are of both spins, and are converged to about 5%, except beside narrow peaks and in dips. Those at the Fermi level are averaged over about 0.1 eV, so beside a steep edge they take in its tail.", "These states are calculated without spin–orbit coupling, which would split Sn 5p."], "caution": "Some of these results are doubtful; see the notes after them.", "values": {"filled_shells": {"Ru 4d": {"electrons_per_atom": 8.3, "centre_eV": -1.44, "lower_mark_eV": -2.5, "upper_mark_eV": -0.6}, "Sn 5s": {"electrons_per_atom": 1.8, "centre_eV": -7.6, "lower_mark_eV": -9.0, "upper_mark_eV": -3.2}, "Sn 5p": {"electrons_per_atom": 4.4, "centre_eV": -2.65, "lower_mark_eV": -4.9, "upper_mark_eV": -0.7}}, "states_at_the_fermi_level_per_eV_per_atom": 0.26, "mean_states_per_eV_per_atom_in_ranges_from_the_fermi_level": {"−1.5 to 0 eV": 0.59, "−0.3 to 0 eV": 0.31, "0 to 0.3 eV": 0.25, "0 to 1.5 eV": 0.3}, "shares_at_the_fermi_level_percent": {"Sn 5p": 31, "Ru 4d": 14, "Sn 5s": 2, "the rest": 53}, "states_at_the_fermi_level_per_eV_per_atom_of_its_element": {"Ru 4d": 0.4, "Sn 5s": 0.022, "Sn 5p": 0.44}}, "structure": {"cell": {"a": 4.637, "b": 7.127, "c": 14.142}, "sites": [["Mg", "4g", 0, 0.2313, 0], ["Mg", "4i", 0, 0, 0.1689], ["Mg", "8l", 0, 0.2405, 0.3653], ["Ru", "2b", 0, 0.5, 0.5], ["Sn", "4j", 0.5, 0, 0.3189]], "relaxed_in": "r²SCAN", "starting_structure": "a calculated one from the Alexandria database"}, "ground_state": {"method": "r²SCAN", "program": "our DFT code", "energy_above_hull_meV_per_atom": 64, "magnetic_order": "none"}, "notes_on_the_results": {"notes": ["Within 1.5 eV of the Fermi level the density of states, per eV and atom and averaged over about 0.1 eV, is highest (0.86) at the lower end of that range. Within 1.5 eV of the Fermi level it is lowest (0.20) at +0.75 eV.", "The rest of the states lies in shells that aren't named, such as most elements' outer s, or in no orbital, as between the atoms. At the Fermi level it is so large that the named shells are a poor description. Most metals' empty p shells aren't projected on, so their neighbours' counts and shares take in part of that weight.", "The remaining notes are on the crystal's structure and ground state.", "The crystal's relaxation began in space group C2/m with 11 atoms in the primitive cell, and ended within 0.03 Å of the higher symmetry of space group Immm."]}, "run_times": {"this_property": ["Our DFT code, r²SCAN single point with density of states (11 atoms, 384 k-points, 2,475-point k-mesh for the density of states): 58 s on 16 vCPUs (AMD EPYC)."]}}